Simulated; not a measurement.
{"formula": "BaSrAuZn", "space_group": "F-43m", "property": "plasma frequency and Fermi velocity", "method": {"name": "r²SCAN", "program": "The DFT code and BoltzTraP2 26.3.1", "known_error": "In our tests on 28 metals, its plasma frequencies missed the measured ones by 13% in the median and were mostly too high, most of all in the magnets Fe and FeSn, at 1.7 and 2.6 times the measured."}, "notes": ["BoltzTraP2 interpolated the bands from 72 irreducible k-points. The sums over the Fermi surface are at 300 K, without spin–orbit coupling. The plasma frequency is Drude's, unscreened. All electrons are taken to have one mean free path λ, which isn't calculated. Correlations that make electrons heavier are left out."], "structure": {"cell": {"a": 7.878}, "sites": [["Ba", "4a", 0, 0, 0], ["Sr", "4b", 0.5, 0.5, 0.5], ["Au", "4c", 0.25, 0.25, 0.25], ["Zn", "4d", 0.75, 0.75, 0.75]], "relaxed_in": "r²SCAN", "starting_structure": "a calculated one from the Alexandria database"}, "values": {"plasma_frequency_eV": 4.58, "rms_fermi_velocity_1e5_m_per_s": 5.12, "resistivity_times_mean_free_path_1e-16_ohm_m2": 13.1}, "ground_state": {"method": "r²SCAN", "program": "dft", "energy_above_hull_meV_per_atom": 88, "magnetic_order": "none"}, "notes_on_the_results": {"notes": ["On their own k-mesh, these sums have 0.93 states per eV and atom at the Fermi level."]}, "run_times": {"this_property": ["r²SCAN single point with band energies, 3 runs (4 atoms, 7×7×7 k-mesh): from 14 s (bands at 35 k-points) to 38 s (bands at 320 k-points) on 4 vCPUs (Intel Xeon), summing to 71 s.", "BoltzTraP2, band interpolation and Boltzmann transport, 2 runs (4 atoms, 3 bands): 8 s (35 irreducible k-points) and 8 s (72 irreducible k-points) on 4 vCPUs (AMD EPYC).", "Together these used 5.8 vCPU-minutes."]}}